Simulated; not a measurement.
{"series": "Au through openings in monolayer 1T-HfSe₂", "what_changes": "the opening", "about": "These values are gathered from the members' own records, and the series may have further members that aren't given here. A pair of members is compared in the methods that have both. The methods disagree on it if two put it in opposite orders, each by more than any stated margin, and it's otherwise too close to tell if one is within that margin. Signs are counted likewise. A percentage is null where the mean size is within the margin. Agreement between methods doesn't show that they're right.", "quantities": [{"quantity": "the barrier for one neutral atom to pass through, from where it lands on the upper face (0 where it falls into the opening; a low one can hide a deep trap, as it leaves out the energy to get away), in eV", "methods_and_checks": ["Plane-wave PAW DFT in our DFT code, on a neutral, free-standing sheet. r²SCAN+rVV10 (in TaS₂ and NbS₂, rev-vdW-DF2) relaxed the minima and paths, which the learned potential PET-MAD-S 1.6 proposed, and the other functionals are single points at its structures. The barriers are unchecked, as we found no measured one for a metal's passage through a known opening. Against related measurements, mostly on supported sheets or bulk crystals, r²SCAN+rVV10 missed two of our marks. Taking a top under the free atom's energy plus 0.3 eV as passable, it gave 4 of 5 reported outcomes (3 of them inferred with DFT's help), but not the only one that was blocked, Au at bilayer silica. For K on graphene it gave a binding 46% (0.46 eV) stronger, and a height just over 7% lower, than those on graphite, against marks of 25% and 7%. It met our marks on 6 bond lengths in graphene's holes (1.2% off on average; 4 are EXAFS fits of N-doped carbon powders) and on adatoms' sites and magnetism (5 of 6 right, but not Co's site). The search can miss a lower path or minimum. A second one, with other random starts and twice the effort, moved 5 of 58 random cases' barriers by over 0.1 eV: one down by 0.4 eV (53%), and four up by 8 to 14%. Another learned potential led DFT to a barrier over 0.1 eV lower in 2 of 27 (by 4 to 5%), and to such a deeper minimum in 1 of 28 (by 7% of its binding). Cells about twice as large moved 10 barriers by 0.05 eV on average (1.5% of their mean, but 45% of the smallest), and their binding energies by up to 7%, though the cases that depend most on the k-mesh weren't among them. In 4 cases VASP, on the same structures, differed by up to 0.02 eV in the barrier (at most 8%) and up to 0.13 eV in the binding energy (29% of that one)."], "members": [{"member": "no defect", "note": "The finer k-mesh moved r²SCAN+rVV10's binding energy from 1.79 to 1.51 eV, so it probably depends on the cell's size too. On that mesh the guest leaves a band partly filled, which at this coverage costs an energy that a lone atom wouldn't pay.", "r²SCAN+rVV10": 1.7, "HSE06+rVV10": 1.7, "rev-vdW-DF2": 1.53, "RPBE": 1.65}, {"member": "one Se vacancy in the upper face", "r²SCAN+rVV10": 3.88, "HSE06+rVV10": 3.79, "rev-vdW-DF2": 3.44, "RPBE": 3.25}, {"member": "two Se vacancies, one in each face and as close as they can be", "note": "In r²SCAN+rVV10 the opening holds the atom 3.3 eV more tightly than the perfect sheet does, so getting away costs more than passing. ", "r²SCAN+rVV10": 0.88, "HSE06+rVV10": 0.84, "rev-vdW-DF2": 0.89, "RPBE": 1.05}], "agreement": {"margin": 0.1, "all methods": {"on_each_member's_sign": {"agree": 3, "disagree": 0}, "on_each_pair's_order": {"agree": 3, "disagree": 0}}, "HSE06+rVV10 against r²SCAN+rVV10": {"on_each_member's_sign": {"agree": 3, "disagree": 0}, "on_each_pair's_order": {"agree": 3, "disagree": 0}, "mean_difference": -0.0433, "mean_absolute_difference_as_percent_of_the_mean_size": 2.0, "mean_absolute_difference_in_changes_between_members_as_percent_of_their_mean_size": 3.0}, "rev-vdW-DF2 against r²SCAN+rVV10": {"on_each_member's_sign": {"agree": 3, "disagree": 0}, "on_each_pair's_order": {"agree": 3, "disagree": 0}, "mean_difference": -0.2, "mean_absolute_difference_as_percent_of_the_mean_size": 9.6, "mean_absolute_difference_in_changes_between_members_as_percent_of_their_mean_size": 15.0}, "RPBE against r²SCAN+rVV10": {"on_each_member's_sign": {"agree": 3, "disagree": 0}, "on_each_pair's_order": {"agree": 3, "disagree": 0}, "mean_difference": -0.17, "mean_absolute_difference_as_percent_of_the_mean_size": 13.2, "mean_absolute_difference_in_changes_between_members_as_percent_of_their_mean_size": 26.7}}}, {"quantity": "the atom's binding energy in the deepest minimum that was found at the opening with the sheet's atoms in their places, from the free atom (positive where it binds), in eV", "methods_and_checks": ["Plane-wave PAW DFT in our DFT code, on a neutral, free-standing sheet. r²SCAN+rVV10 (in TaS₂ and NbS₂, rev-vdW-DF2) relaxed the minima and paths, which the learned potential PET-MAD-S 1.6 proposed, and the other functionals are single points at its structures. The barriers are unchecked, as we found no measured one for a metal's passage through a known opening. Against related measurements, mostly on supported sheets or bulk crystals, r²SCAN+rVV10 missed two of our marks. Taking a top under the free atom's energy plus 0.3 eV as passable, it gave 4 of 5 reported outcomes (3 of them inferred with DFT's help), but not the only one that was blocked, Au at bilayer silica. For K on graphene it gave a binding 46% (0.46 eV) stronger, and a height just over 7% lower, than those on graphite, against marks of 25% and 7%. It met our marks on 6 bond lengths in graphene's holes (1.2% off on average; 4 are EXAFS fits of N-doped carbon powders) and on adatoms' sites and magnetism (5 of 6 right, but not Co's site). The search can miss a lower path or minimum. A second one, with other random starts and twice the effort, moved 5 of 58 random cases' barriers by over 0.1 eV: one down by 0.4 eV (53%), and four up by 8 to 14%. Another learned potential led DFT to a barrier over 0.1 eV lower in 2 of 27 (by 4 to 5%), and to such a deeper minimum in 1 of 28 (by 7% of its binding). Cells about twice as large moved 10 barriers by 0.05 eV on average (1.5% of their mean, but 45% of the smallest), and their binding energies by up to 7%, though the cases that depend most on the k-mesh weren't among them. In 4 cases VASP, on the same structures, differed by up to 0.02 eV in the barrier (at most 8%) and up to 0.13 eV in the binding energy (29% of that one)."], "members": [{"member": "no defect", "note": "The finer k-mesh moved r²SCAN+rVV10's binding energy from 1.79 to 1.51 eV, so it probably depends on the cell's size too. On that mesh the guest leaves a band partly filled, which at this coverage costs an energy that a lone atom wouldn't pay.", "r²SCAN+rVV10": 1.51, "HSE06+rVV10": 1.43, "rev-vdW-DF2": 1.42, "RPBE": 0.54}, {"member": "one Se vacancy in the upper face", "r²SCAN+rVV10": 4.8, "HSE06+rVV10": 4.53, "rev-vdW-DF2": 4.31, "RPBE": 3.4}, {"member": "two Se vacancies, one in each face and as close as they can be", "r²SCAN+rVV10": 4.82, "HSE06+rVV10": 4.48, "rev-vdW-DF2": 4.5, "RPBE": 3.57}], "agreement": {"margin": 0.1, "all methods": {"on_each_member's_sign": {"agree": 3, "disagree": 0}, "on_each_pair's_order": {"agree": 2, "disagree": 0, "too_close_to_tell": 1}}, "HSE06+rVV10 against r²SCAN+rVV10": {"on_each_member's_sign": {"agree": 3, "disagree": 0}, "on_each_pair's_order": {"agree": 2, "disagree": 0, "too_close_to_tell": 1}, "mean_difference": -0.23, "mean_absolute_difference_as_percent_of_the_mean_size": 6.2, "mean_absolute_difference_in_changes_between_members_as_percent_of_their_mean_size": 7.9}, "rev-vdW-DF2 against r²SCAN+rVV10": {"on_each_member's_sign": {"agree": 3, "disagree": 0}, "on_each_pair's_order": {"agree": 2, "disagree": 0, "too_close_to_tell": 1}, "mean_difference": -0.3, "mean_absolute_difference_as_percent_of_the_mean_size": 8.1, "mean_absolute_difference_in_changes_between_members_as_percent_of_their_mean_size": 12.1}, "RPBE against r²SCAN+rVV10": {"on_each_member's_sign": {"agree": 3, "disagree": 0}, "on_each_pair's_order": {"agree": 2, "disagree": 0, "too_close_to_tell": 1}, "mean_difference": -1.21, "mean_absolute_difference_as_percent_of_the_mean_size": 32.5, "mean_absolute_difference_in_changes_between_members_as_percent_of_their_mean_size": 13.0}}}]}